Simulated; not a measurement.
{"material": "amorphous Si₃₇Hf₃₆Al₂₇ oxide", "family": "amorphous high-κ oxides", "design": {"base": "Al", "second": "Hf", "second_percent": 36, "third": "Si", "third_percent": 37, "fourth": null, "fourth_percent": 0, "nitrogen": 0}, "nominal_atomic_percent": {"Al": 9.42, "Hf": 12.57, "O": 65.1, "Si": 12.91}, "method": "The learned potential PET-MAD-S 1.6 cooled 6 melts of about 102 atoms (starting temperature 4200 to 4500 K) at 93 to 99 K/ps, with its pressure corrected to DFT's, to 45% of their starting temperature, and then to 300 K in a few ps. r²SCAN+rVV10 then relaxed each glass's atoms and volume at 0 K. Springs kept the hot anions from pairing. So fast a quench leaves more disorder than a real glass has, and the composition may really crystallise or unmix. VASP then calculated the cells in r²SCAN+rVV10 at one k-point, without spin. A cell counts as relaxed if no force is over 0.15 eV/Å. A learned potential proposes how the ions follow a strain or a field, and directions in which it slides are pinned. That can leave one cell's modulus a fifth too high. The moduli are Voigt's averages, an upper bound. Neighbours are counted within 1.32 times the cation's usual distance to its three nearest anions, and their means are over the cations. The mean bond length averages each kind of bond's median. The formation energy is from the elements' crystals and molecules, whose runs had their own cutoff and k-meshes, with no correction. The electrons' responses are plain r²SCAN's. The spectrum is of independent electrons on a finer mesh, with the empty bands raised by HSE06's shift. Tauc's line is fitted where α is 30,000 to 200,000 per cm, and no gap is given where it ends well below the cells' lowest transitions. The index is at 633 nm, from ε∞ in a finite field, with that spectrum's dispersion.", "check_against_measurements": {"summary": "Against measurements on dense films and bulk glasses of oxides and oxynitrides, this method's mean error, and its root-mean-square error in a change, were: density 1% low and 5% (45 cases); Young's modulus 18% low and 21% (29 cases); index 1% high and 3% (34 cases); dielectric constant κ 3% low and 37% (76 cases); Tauc gap 13% low and 23% (31 cases, and 1 with no value). Over amorphous materials of all sorts, they were 1% high and 2% for 50 bond lengths, and 1% high and 13% for 53 coordination numbers. No formation energy or thermal conductivity was compared.", "properties": {"density": {"bar": "met", "least_change_taken_as_resolved": "12%"}, "Young's modulus": {"bar": "missed, with an error in a change of 21% (23% among films), against a bar of 11% and 64% for predicting no change", "least_change_taken_as_resolved": "26%"}, "refractive index": {"bar": "missed, with an error in a change of 4.1% among films, against a bar of 3.5% and 19% for predicting no change", "least_change_taken_as_resolved": "7%"}, "dielectric constant κ": {"bar": "missed, with an error in a change of 37% (45% among films), against a bar of 15% and 90% for predicting no change", "least_change_taken_as_resolved": "57%"}, "Tauc gap": {"bar": "missed, with an error in a change of 23%, against a bar of 9% and 39% for predicting no change", "least_change_taken_as_resolved": "26%"}, "mean bond length": {"bar": "missed, with an error in a change of 2.7% among films, against a bar of 2% and 22% for predicting no change", "least_change_taken_as_resolved": "4%"}, "mean coordination number": {"bar": "missed, with an error in a change of 13% (15% among films), against a bar of 10% and 69% for predicting no change", "least_change_taken_as_resolved": "17%"}}}, "density_g_per_cm3": {"mean": 5.103, "standard_error": 0.086, "cells": 6}, "youngs_modulus_gpa": {"mean": 100.795, "standard_error": 4.829, "cells": 6}, "refractive_index": {"mean": 1.743, "standard_error": 0.016, "cells": 4}, "static_dielectric_constant": {"mean": 9.183, "standard_error": 0.589, "cells": 4}, "tauc_gap_ev": {"mean": 5.973, "standard_error": 0.074, "cells": 4}, "mean_coordination": {"mean": 4.827, "standard_error": 0.035, "cells": 6}, "mean_bond_length_angstrom": {"mean": 1.883, "standard_error": 0.005, "cells": 6}, "formation_energy_ev_per_atom": {"mean": -3.277, "standard_error": 0.005, "cells": 6}, "reuss_lower_bound_on_youngs_modulus_gpa": 71.109, "neighbours": {"Al": {"O": {"number": 4.379, "median_distance_angstrom": 1.798}}, "Hf": {"O": {"number": 6.013, "median_distance_angstrom": 2.104}}, "O": {"Al": {"number": 0.637, "median_distance_angstrom": 1.798}, "Hf": {"number": 1.16, "median_distance_angstrom": 2.104}, "Si": {"number": 0.792, "median_distance_angstrom": 1.627}}, "Si": {"O": {"number": 4.0, "median_distance_angstrom": 1.627}}}, "spectrum": {"note": "Near and below the gap it includes the defect states that so fast a quench leaves.", "photon_energy_ev": [5.0, 5.5, 6.0, 6.5, 7.0, 7.5, 8.0, 8.5, 9.0], "epsilon_2": [0.0, 0.001, 0.031, 0.204, 0.664, 1.363, 2.089, 2.526, 2.733]}, "notes_on_the_results": {"remarks": ["HSE06's highest filled and lowest empty levels at Γ, which may be a defect's, lie 5.47, 5.57, 5.85, 5.89 eV apart in the cells. It puts the six levels on each side of the gap 1.18 eV further apart, on average, than r²SCAN does.", "Tauc's line is fitted to the cells' mean r²SCAN spectrum of independent electrons, raised by that much, where α is 30,000 to 200,000 cm⁻¹. α first reaches 10,000 cm⁻¹ at 6.20 eV and 100,000 cm⁻¹ at 6.95 eV.", "The cells' own indices are 1.776, 1.764, 1.716, 1.714, and those cells' mean density is 5.046 g/cm³."]}, "run_times": ["melt and quench on the learned potential PET-MAD-S 1.6 (with VASP's single points, to correct its pressure), 6 runs (98 to 103 atoms): 5,758 to 7,038 s each on 4 vCPUs (AMD EPYC).", "r²SCAN+rVV10 relaxation in VASP, 6 runs (98 to 103 atoms): 233 to 736 s each on 16 vCPUs (AMD EPYC, Intel Xeon).", "r²SCAN response to a field in VASP, 4 runs (98 to 103 atoms): 1,355 to 2,813 s each on 16 vCPUs (AMD EPYC).", "r²SCAN+rVV10 force constants in VASP, 4 runs (98 to 103 atoms): 444 to 897 s each on 16 vCPUs (AMD EPYC, Intel Xeon).", "r²SCAN+rVV10 elastic constants in VASP, 6 runs (98 to 103 atoms): 907 to 1,389 s each on 16 vCPUs (AMD EPYC).", "HSE06 levels in VASP, 4 runs (98 to 103 atoms): 114 to 464 s each on 16 vCPUs (AMD EPYC, Intel Xeon).", "r²SCAN optical spectrum in VASP, 4 runs (98 to 103 atoms): 543 to 1,031 s each on 16 vCPUs (AMD EPYC, Intel Xeon)."]}